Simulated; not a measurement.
{"formula": "RbAuO2", "space_group": "Cmcm", "property": "band gap", "method": {"name": "HSE06, without phonons or spin–orbit coupling, but for the values that name the coupling", "program": "dft", "known_error": "In our one test on a compound with trivalent Cu, Ag or Au, the mixed-valent AgO, HSE06's gap was a few tenths of an eV narrower than the measured one, though it often overstates other metals' gaps between d levels."}, "notes": ["If this gap lies between the filled and the empty d levels of Au, excitations within that shell can absorb light far below it.", "HSE06's band edges were sought on its k-mesh, at points where the ground state's bands lie at or near their edges, and where its own levels pointed to a narrower gap. So a place that symmetry doesn't fix is usually taken from those bands, and is only rough.", "The change that spin–orbit coupling makes to the gap is from HSE06 made self-consistent with it.", "Coordinates of k are in the reciprocal axes of the conventional cell."], "values": {"band_gap_eV": 3.29, "gap_type": "indirect", "valence_top_at": "near k = (0.38, 0, 0)", "conduction_bottom_at": "near k = (0.03, 1, 0.46)", "least_direct_gap_eV": 3.75, "least_direct_gap_at": "near k = (0.44, 0, 0)", "band_gap_with_spin_orbit_eV": 3.33, "least_direct_gap_with_spin_orbit_eV": 3.79}, "structure": {"cell": {"a": 4.674, "b": 12.279, "c": 6.034}, "sites": [["Rb", "4c", 0, 0.2, 0.25], ["Au", "4c", 0, 0.4975, 0.25], ["O", "8f", 0, 0.3921, -0.0048]], "relaxed_in": "r²SCAN", "starting_structure": "a measured one from the Crystallography Open Database"}, "ground_state": {"method": "r²SCAN", "program": "dft", "energy_above_hull_meV_per_atom": 0, "band_gap_eV": 1.95, "band_gap_with_spin_orbit_eV": 1.98, "magnetic_order": "none"}, "notes_on_the_results": {"notes": ["In hindsight, the test on AgO probably shows no error of HSE06's."]}, "run_times": {"this_property": ["HSE06 single point with band energies, 2 runs (8 atoms): 12 s (48 k-points, bands at 4 k-points) and 12 s (36 k-points, bands at 3 k-points) on 16 vCPUs (AMD EPYC).", "HSE06+SOC single point with band energies (8 atoms, 36 k-points, bands at 3 k-points): 76 s on 16 vCPUs (AMD EPYC).", "Together these used 27 vCPU-minutes."]}}